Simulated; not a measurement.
{"formula": "La4In3Ge", "space_group": "Pmm2", "property": "relaxed structure and formation energy", "method": {"name": "r²SCAN", "program": "dft", "known_error": "On alloys and other crystals with few anions or none in our tests, it missed measured formation enthalpies by 0.05 eV per atom and volumes by 1.5% on average. Its competing phases and elements may have used any of our builds. Put on one zero, their energies agreed within 0.13 meV per atom in nine of ten, but about one magnetic run in fifty ended in another state."}, "notes": ["A learned potential took the relaxation's first steps, and DFT finished it. No distortion of lower symmetry was looked for, except any that an order of spins or orbitals brings, so the crystal may be unstable against one.", "The hull is built from a list of measured and predicted phases of these elements, in the same method. Most of those were relaxed by a learned potential and then loosely by DFT, which in a few left the potential's cell as it was.", "The states at the Fermi level are averaged over about 0.1 eV.", "A label such as La1 counts that element's sites, in the structure's order.", "The formation energy is relative to double hcp La, tetragonal In and diamond Ge.", "Our list of phases has no other structure of this formula, so none was compared.", "r²SCAN can give a metal moments that are too large, or that the real one lacks, and can choose the wrong order."], "caution": "Some of these results are doubtful; see the notes after them.", "values": {"formation_energy_eV_per_atom": -0.714, "energy_above_hull_meV_per_atom": 42, "cohesive_energy_eV_per_atom": 4.06, "band_gap_eV": 0.0, "states_at_fermi_level_per_eV_per_atom": 0.51, "unenhanced_sommerfeld_coefficient_mJ_per_K2_per_mol_of_atoms": 1.21, "density_g_per_cm3": 6.39, "volume_Å3_per_atom": 31.61, "magnetic_order": "antiferromagnetic", "kind_of_order_is_decided_in_this_method": false, "net_moment_μB_per_formula_unit": 0.0, "dimensions_of_bonding": 3, "is_polar": true, "nearest_neighbours_Å": {"In–Ge": 2.84, "In–In": 2.91, "La–Ge": 3.26, "La–In": 3.34}, "neighbours": {"La1": "4 Ge at 3.34 Å, 3 In (1 at 3.39 and 2 at 3.45 Å) and 6 La (2 at 3.91 and 4 at 4.13 Å)", "La2": "7 In (4 at 3.34, 1 at 3.46 and 2 at 3.53 Å) and 6 La (2 at 4.11 and 4 at 4.25 Å)", "La3": "5 In (4 at 3.34 and 1 at 3.46 Å), 2 Ge at 3.45 Å and 6 La (2 at 3.91 and 4 at 4.25 Å)", "La4": "1 Ge at 3.26 Å, 6 In (4 at 3.37 and 2 at 3.62 Å) and 6 La (2 at 4.11 and 4 at 4.13 Å)", "In1 and In3": "2 In at 2.91 Å (100° apart) and 7 La at 3.34 to 3.62 Å", "In2": "2 Ge at 2.84 Å (103° apart) and 7 La (4 at 3.34, 2 at 3.45 and 1 at 3.46 Å)", "Ge": "2 In at 2.84 Å (103° apart) and 7 La (1 at 3.26, 4 at 3.34 and 2 at 3.45 Å)"}, "lowest_mixture_of_other_formulas": [{"formula": "LaIn", "space_group": "I4/mmm", "share_of_atoms": 0.542, "formation_energy_eV_per_atom": -0.66, "structure_is_from": "our own calculations"}, {"formula": "La4Ge3", "space_group": "I-43d", "share_of_atoms": 0.292, "formation_energy_eV_per_atom": -0.974, "structure_is_by_analogy": true}, {"formula": "La3In5", "space_group": "Cmcm", "share_of_atoms": 0.167, "formation_energy_eV_per_atom": -0.686, "structure_is_by_analogy": true}], "energy_above_that_mixture_meV_per_atom": 42}, "structure": {"cell": {"a": 4.446, "b": 4.763, "c": 11.942}, "sites": [["La", "1a", 0, 0, 0], ["La", "1b", 0, 0.5, 0.4981], ["La", "1c", 0.5, 0, 0.2693], ["La", "1d", 0.5, 0.5, 0.7878], ["In", "1a", 0, 0, 0.7161], ["In", "1b", 0, 0.5, 0.2087], ["In", "1c", 0.5, 0, 0.5593], ["Ge", "1d", 0.5, 0.5, 0.0604]], "relaxed_in": "r²SCAN", "before_relaxation": {"source": "a calculated one from the Alexandria database", "space_group": "Pmm2", "cell": {"a": 4.434, "b": 4.766, "c": 11.964}, "sites": [["La", "1a", 0, 0, 0], ["La", "1b", 0, 0.5, 0.4946], ["La", "1c", 0.5, 0, 0.2693], ["La", "1d", 0.5, 0.5, 0.7847], ["In", "1a", 0, 0, 0.7174], ["In", "1b", 0, 0.5, 0.2072], ["In", "1c", 0.5, 0, 0.5565], ["Ge", "1d", 0.5, 0.5, 0.0556]]}}, "notes_on_the_results": {"notes": ["The magnetic order is undecided, since the lowest states are too close to rank with confidence."]}, "run_times": {"relaxation_and_ground_state": ["The learned potential PET-MAD, first guess at the structure, which DFT may not use (8 atoms): 13 s on 4 vCPUs (AMD EPYC).", "r²SCAN single point, 4 runs (8 atoms): from 16 s (128 k-points, light settings) to 38 s (128 k-points, spin-polarised, light settings) on 4 vCPUs (AMD EPYC), summing to 1.9 min.", "r²SCAN single point, 12 runs (spin-polarised): from 16 s (16 atoms, 64 k-points, light settings) to 60 s (16 atoms, 216 k-points) on 16 vCPUs (AMD EPYC), summing to 6.6 min.", "r²SCAN relaxation, 2 runs (spin-polarised): 43 s (8 atoms, 168 k-points, 6 steps) and 50 s (16 atoms, 84 k-points, 4 steps) on 16 vCPUs (AMD EPYC).", "r²SCAN single point with band energies (16 atoms, 216 k-points, bands at 111 k-points, spin-polarised): 2.1 min on 16 vCPUs (AMD EPYC).", "Together these used 2.9 vCPU-hours."]}}